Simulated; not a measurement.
{"formula": "Sc3MoMn8", "space_group": "P1", "property": "orbital make-up of the electronic states", "method": {"name": "r²SCAN, with Löwdin's projections of the states", "program": "our DFT code", "known_error": "In our tests on 61 crystals, our DFT code and VASP agreed within 0.05 eV on a centre and 1 point on a share nine times in ten, but another choice of orbitals often changes a share by 10 to 60% of itself, and typically moves a centre by 0.1 eV, or by 0.3 for an early metal's d and 0.7 for a metal's p."}, "notes": ["Our DFT code projects the states on free atoms' orbitals, made orthogonal by Löwdin's method, and our own script averages over energy, so counts and shares are approximate.", "A shell's centre is the mean energy of the middle 80% of its filled states, over all its element's atoms, and its marks are the means around their 10% and 90% points. Its count includes its share of the bonds, so a formally empty shell has one too.", "Energies are from the Fermi level, and states are counted down to −12 eV, or −17 for Sc 3d and Mo 4d. A shell may have gaps between its marks, so its centre is a mean and needn't be a level. Weight in a distant band can pull a mark far out, and the centre too.", "Densities of states are of both spins, and are converged to about 5%, except beside narrow peaks and in dips. Those at the Fermi level are averaged over about 0.1 eV, so beside a steep edge they take in its tail.", "The rest of the states lies in shells that aren't named, such as most elements' outer s, or in no orbital, as between the atoms. Most metals' empty p shells aren't projected on, so their neighbours' counts and shares take in part of that weight.", "The d shell of Sc is wide enough to take in part of the neighbours' states, so its weight in the filled states and at the Fermi level can be too high.", "The remaining notes are on the crystal's structure and ground state.", "r²SCAN can give a metal moments that are too large, or that the real one lacks, and can choose the wrong order.", "r²SCAN's large moments on Mn made several metals' volumes over 5% too large in our tests."], "structure": {"cell": {"a": 5.13, "b": 5.136, "c": 8.881, "alpha": 73.27, "beta": 89.33, "gamma": 60.26}, "sites": [["Sc", "1a", 0, 0, 0], ["Sc", "1a", 0.1257, 0.7515, 0.3792], ["Sc", "1a", 0.4945, 0.0215, 0.5168], ["Mo", "1a", 0.6118, 0.7988, 0.8794], ["Mn", "1a", 0.0526, 0.3882, 0.7101], ["Mn", "1a", 0.0549, 0.3723, 0.187], ["Mn", "1a", 0.0639, 0.8911, 0.6958], ["Mn", "1a", 0.3108, 0.39, 0.9438], ["Mn", "1a", 0.5603, 0.8865, 0.1915], ["Mn", "1a", 0.561, 0.404, 0.7016], ["Mn", "1a", 0.5679, 0.3933, 0.1788], ["Mn", "1a", 0.8072, 0.3895, 0.4449]], "relaxed_in": "r²SCAN", "starting_structure": "a calculated one from the Alexandria database"}, "values": {"filled_shells": {"Sc 3d": {"electrons_per_atom": 1.9, "centre_eV": -1.54, "lower_mark_eV": -3.9, "upper_mark_eV": -0.2}, "Mo 4d": {"electrons_per_atom": 5.6, "centre_eV": -1.54, "lower_mark_eV": -3.8, "upper_mark_eV": -0.4}, "Mn 3d": {"electrons_per_atom": 5.6, "centre_eV": -2.93, "lower_mark_eV": -4.1, "upper_mark_eV": -0.9}}, "states_at_the_fermi_level_per_eV_per_atom": 0.78, "mean_states_per_eV_per_atom_in_ranges_from_the_fermi_level": {"−1.5 to 0 eV": 0.98, "−0.3 to 0 eV": 0.94, "0 to 0.3 eV": 0.78, "0 to 1.5 eV": 1.13}, "shares_at_the_fermi_level_percent": {"Mn 3d": 43, "Sc 3d": 25, "Mo 4d": 11, "the rest": 20}, "states_at_the_fermi_level_per_eV_per_atom_of_its_element": {"Sc 3d": 0.77, "Mo 4d": 1.05, "Mn 3d": 0.51}}, "ground_state": {"method": "r²SCAN", "program": "our DFT code", "energy_above_hull_meV_per_atom": 62, "magnetic_order": "antiferromagnetic"}, "notes_on_the_results": {"notes": ["Within 1.5 eV of the Fermi level the density of states, per eV and atom and averaged over about 0.1 eV, is highest (1.56) at +1.05 eV. Within 1.5 eV of the Fermi level it is lowest (0.68) at +0.30 eV.", "The remaining notes are on the crystal's structure and ground state.", "The crystal's relaxation began in space group R3m with 12 atoms in the primitive cell, and didn't keep that symmetry."]}, "run_times": {"this_property": ["Our DFT code, r²SCAN single point with density of states (24 atoms, 175 k-points, 832-point k-mesh for the density of states, spin-polarised): 8.1 min on 16 vCPUs (AMD EPYC)."]}}